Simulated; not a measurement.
{"formula": "SrLaPd4Sn2", "space_group": "P-6m2", "property": "Mössbauer parameters", "of": {"nucleus": "119Sn"}, "method": {"name": "r²SCAN", "program": "dft", "known_error": "In our tests its isomer shifts missed 27 measured ones by 0.12 mm/s on average, and its splittings were typically a quarter off, and too large for tin(II)."}, "notes": ["The parameters are for atoms at rest. Velocities are for the γ ray of 23.87 keV. The splitting has the sign of eQVzz, for the excited level's tabulated quadrupole moment Q of −132 mb (Stone, IAEA, INDC(NDS)-0833, 2021).", "The isomer shift is against CaSnO₃ or SnO₂, from the density at the nucleus by a straight line that is fitted to the measured shifts of 27 sites. How well it ranks similar crystals hasn't been tested.", "Spin–orbit coupling is left out, which can move the gradients at and beside Sn. In our tests it moved some heavy elements' by next to nothing, and Bi's in Bi₂Se₃ by over half."], "structure": {"cell": {"a": 4.614, "c": 10.021}, "sites": [["Sr", "1a", 0, 0, 0], ["La", "1d", "1/3", "2/3", 0.5], ["Pd", "2g", 0, 0, 0.3176], ["Pd", "2h", "1/3", "2/3", 0.2015], ["Sn", "2i", "2/3", "1/3", 0.2544]], "relaxed_in": "r²SCAN", "starting_structure": "a calculated one from the Open Quantum Materials Database"}, "values": {"sites": {"Sn": {"isomer_shift_mm_per_s": 1.63, "quadrupole_splitting_mm_per_s": -1.14, "Vzz_1e21_V_per_m2": 13.8, "asymmetry": 0, "Vzz_axis": "along c"}}}, "ground_state": {"method": "r²SCAN", "program": "dft", "energy_above_hull_meV_per_atom": 26, "magnetic_order": "none"}, "notes_on_the_results": {"notes": ["By Löwdin's projections, Sn's valence shell holds 1.34 s and 2.96 p electrons, of which the p orbital along the axis of Vzz holds 0.95 electrons, and the two across it 1.00 each on average. These counts move charge from anions to cations, so they compare only between sites with like neighbours, and to about 0.03 electron. In our tests an imbalance of under 0.2 electron followed the gradient poorly. In a few test crystals an s electron was worth about +3.6 mm/s of shift, and a p electron −0.4."]}, "run_times": {"this_property": ["r²SCAN single point with electric field gradients (8 atoms, 2,592 k-points): 23 s on 16 vCPUs (AMD EPYC).", "r²SCAN single point with electric field gradients (8 atoms, 1,372 k-points): 36 s on 4 vCPUs (AMD EPYC).", "r²SCAN single point (8 atoms, 605 k-points): 28 s on 4 vCPUs (AMD EPYC).", "Together these used 10 vCPU-minutes."]}}